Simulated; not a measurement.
{"formula": "Ba2RuIrGe2", "space_group": "P-4m2", "property": "Mössbauer parameters", "of": {"nucleus": "193Ir"}, "method": {"name": "r²SCAN+rVV10", "program": "dft", "known_error": "These runs use's own PAW data, which differ from the ground state's."}, "notes": ["Spin–orbit coupling is left out, which can move the gradients at and beside Ir. In our tests it moved some heavy elements' by next to nothing, and Bi's in Bi₂Se₃ by over half."], "structure": {"cell": {"a": 4.318, "c": 8.261}, "sites": [["Ba", "2g", 0, 0.5, 0.3093], ["Ru", "1a", 0, 0, 0], ["Ir", "1b", 0.5, 0.5, 0], ["Ge", "2g", 0, 0.5, 0.8527]], "relaxed_in": "r²SCAN+rVV10", "starting_structure": "a calculated one from the Open Quantum Materials Database"}, "values": {"sites": {"Ir": {"isomer_shift_mm_per_s": -0.2, "quadrupole_splitting_mm_per_s": 2.51, "Vzz_1e21_V_per_m2": 16.3, "asymmetry": 0, "Vzz_axis": "along c"}}}, "ground_state": {"method": "r²SCAN+rVV10", "program": "dft", "energy_above_hull_meV_per_atom": 2, "magnetic_order": "none"}, "notes_on_the_results": {"notes": ["The parameters are for atoms at rest. Velocities are for the γ ray of 73 keV. The splitting has the sign of eQVzz, for the ground level's tabulated quadrupole moment Q of +751 mb (Stone, IAEA, INDC(NDS)-0833, 2021).", "By Löwdin's projections in the DFT code, Ir's d orbitals hold 8.08 electrons, and dxy + dx²−y² − (dxz + dyz)/2 − dz² is −0.21, with z along the axis of Vzz. These counts move charge from anions to cations, so they compare only between sites with like neighbours, and to about 0.03 electron. A positive imbalance makes Vzz more positive, but uneven p orbitals, which aren't counted, often outweigh it.", "The isomer shift is against Ir metal, from the density at the nucleus by a straight line that is fitted to the measured shifts of 7 sites. So few sites make the known error itself unsure, and five of them are complex ions, which we calculated in salts of our own choice."]}, "run_times": {"this_property": ["r²SCAN+rVV10 single point with electric field gradients (6 atoms, 2,560 k-points): 98 s on 4 vCPUs (Intel Xeon).", "r²SCAN+rVV10 single point with electric field gradients on a coarser k-mesh as a check (6 atoms, 1,210 k-points): 37 s on 4 vCPUs (Intel Xeon).", "r²SCAN+rVV10 single point (6 atoms, 576 k-points): 29 s on 4 vCPUs (AMD EPYC).", "Together these used 11 vCPU-minutes."]}}